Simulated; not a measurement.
{"formula": "UCrC2", "space_group": "Pnma", "property": "plasma frequency and Fermi velocity", "method": {"name": "r²SCAN", "program": "The DFT code and BoltzTraP2 26.3.1", "known_error": "In our tests on 28 metals, its plasma frequencies missed the measured ones by 13% in the median and were mostly too high, most of all in the magnets Fe and FeSn, at 1.7 and 2.6 times the measured."}, "notes": ["BoltzTraP2 interpolated the bands from 488 irreducible k-points. The sums over the Fermi surface are at 300 K, without spin–orbit coupling. The plasma frequency is Drude's, unscreened. All electrons are taken to have one mean free path λ, which isn't calculated. Correlations that make electrons heavier are left out.", "In reality an actinide's 5f bands are much changed by spin–orbit coupling and by correlation, which are left out, so these figures are only a rough guide wherever those bands reach the Fermi level.", "These are the figures of the magnetic order that is given, and can change much with that order.", "The remaining notes are on the crystal's structure and ground state.", "r²SCAN puts the magnetic metals Cr, Fe and Co too low in energy beside many of their compounds, so one that has been made can seem unstable, most of all where that element is among its competing phases.", "In our tests against measurement, r²SCAN bound uranium's carbides too weakly, by 0.05 to 0.3 eV per atom, and most where they have least carbon.", "DFT can miss strong correlation in the 5f bands of uranium, so the real states at the Fermi level may be quite different.", "r²SCAN can give a metal moments that are too large, or that the real one lacks, and can choose the wrong order."], "caution": "The crystal's structure or ground state is in some doubt; see the notes after the results.", "structure": {"cell": {"a": 5.439, "b": 3.218, "c": 10.714}, "sites": [["U", "4c", 0.0806, 0.25, 0.1416], ["Cr", "4c", 0.422, 0.25, 0.9004], ["C", "4c", 0.1621, 0.25, 0.7523], ["C", "4c", 0.233, 0.25, 0.4885]], "relaxed_in": "r²SCAN", "starting_structure": "a calculated one from the Materials Project"}, "values": {"plasma_frequency_eV": 1.07, "rms_fermi_velocity_1e5_m_per_s": 1.18, "resistivity_times_mean_free_path_1e-16_ohm_m2": 52.9, "lowest_plasma_frequency_eV": 0.96, "highest_plasma_frequency_eV": 1.16, "resistivity_times_mean_free_path_along_best_axis_1e-16_ohm_m2": 49.8, "resistivity_times_mean_free_path_along_worst_axis_1e-16_ohm_m2": 59.8}, "ground_state": {"method": "r²SCAN", "program": "dft", "energy_above_hull_meV_per_atom": 15, "magnetic_order": "antiferromagnetic"}, "notes_on_the_results": {"notes": ["The plasma frequency is 1.16 eV along b, 1.09 along c and 0.96 along a, with a root mean square of 1.07. On their own k-mesh, these sums have 0.37 states per eV and atom at the Fermi level.", "The resistivity times λ is 49.8 × 10⁻¹⁶ Ω m² along c, 50.2 along b and 59.8 along a, with a harmonic mean of 52.9.", "The remaining notes are on the crystal's structure and ground state.", "Learned potentials relaxed some other structures of this formula and put them higher, and DFT didn't calculate them, so one may still be lower.", "Spin–orbit coupling takes the ground state's density of states at the Fermi level from 0.42 to 0.60 per eV per atom. So large a change may come from a sharp peak, and is then unreliable."]}, "run_times": {"this_property": ["r²SCAN single point with band energies, 5 runs (16 atoms, 504 k-points, spin-polarised): from 3.0 min (bands at 78 k-points) to 4.7 min (bands at 488 k-points) on 16 vCPUs (AMD EPYC), summing to 18 min.", "BoltzTraP2, band interpolation and Boltzmann transport, 3 runs (16 atoms, 22 bands): from 8 s (78 irreducible k-points) to 10 s (488 irreducible k-points) on 4 vCPUs (AMD EPYC), summing to 26 s.", "Together these used 4.9 vCPU-hours."]}}